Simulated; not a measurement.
{"formula": "LaIrGe3", "space_group": "I4mm", "property": "Seebeck coefficient against doping and temperature", "of": {"carriers": "electrons"}, "method": {"name": "Boltzmann equation at a constant relaxation time, on r²SCAN's bands with spin–orbit coupling", "program": "The DFT code and BoltzTraP2 26.3.1", "known_error": "In our tests on six undoped semimetals at 300 K, it had the wrong sign in four, and missed the measured coefficients by 9 to 177 μV/K. In later tests with the DFT code on ScAs and WSi₂, whose bands overlap by over 1 eV, it had the right signs, and missed their small coefficients by up to 7 μV/K. Our only test on a doped crystal whose bands overlap by over 0.1 eV in r²SCAN was Cu₃SbSe₄, which is really a semiconductor, and there it missed measured coefficients by up to 340 μV/K."}, "notes": ["Each mass is that of one parabolic band with as many electrons and the same conductivity or Seebeck coefficient. Those are of the electrons alone, and count the undoped crystal's own among them.", "The values without an axis are for grains of all orientations side by side.", "While one sign of carrier conducts, the coefficient depends on how the relaxation time changes with energy, and not on its length. The second set of values has scattering in proportion to the density of states, which in doped crystals missed measurements by more, nearly always falling short, and sometimes had the wrong sign. Among undoped semimetals it had the measured sign in CoSi, NbP, NbAs, TaAs and ScAs, but on r²SCAN's bands not in Fe₂VAl.", "Doping only moves the Fermi level in the static crystal's bands, which is crude at 10²¹ per cm³. Phonon drag and polarons are left out, and whether the crystal can be so doped or so heated isn't calculated."], "caution": "Some of these results are doubtful; see the notes after them.", "values": {"net_doping_per_cm3": [1e+18, 1e+19, 1e+20, 1e+21], "seebeck_coefficient_microvolt_per_K": {"300 K": [2, 2, 2, 2], "600 K": [4, 4, 4, 3], "900 K": [4, 4, 4, 2]}, "seebeck_coefficient_with_scattering_by_density_of_states_microvolt_per_K": {"300 K": [3, 3, 3, 4], "600 K": [6, 6, 6, 8], "900 K": [8, 8, 8, 9]}, "seebeck_coefficient_by_axis_microvolt_per_K": {"a": {"300 K": [0, 0, 0, -1], "600 K": [-1, -1, -1, -3], "900 K": [-3, -3, -4, -6]}, "c": {"300 K": [6, 6, 6, 5], "600 K": [11, 11, 11, 11], "900 K": [16, 16, 16, 17]}}, "conductivity_over_relaxation_time_1e18_per_ohm_m_s": {"300 K": [270, 270, 270, 260], "600 K": [270, 270, 270, 270], "900 K": [270, 270, 270, 270]}, "conductivity_over_relaxation_time_by_axis_1e18_per_ohm_m_s": {"a": {"300 K": [240, 240, 240, 240], "600 K": [240, 240, 240, 240], "900 K": [250, 250, 250, 250]}, "c": {"300 K": [330, 330, 320, 310], "600 K": [330, 330, 330, 310], "900 K": [330, 330, 330, 310]}}, "undoped_seebeck_coefficient_microvolt_per_K": {"300 K": 2, "600 K": 4, "900 K": 4}, "undoped_seebeck_coefficient_with_scattering_by_density_of_states_microvolt_per_K": {"300 K": 3, "600 K": 6, "900 K": 8}, "undoped_seebeck_coefficient_by_axis_microvolt_per_K": {"a": {"300 K": 0, "600 K": -1, "900 K": -3}, "c": {"300 K": 6, "600 K": 11, "900 K": 16}}, "undoped_conductivity_over_relaxation_time_1e18_per_ohm_m_s": {"300 K": 270, "600 K": 270, "900 K": 270}, "undoped_conductivity_over_relaxation_time_by_axis_1e18_per_ohm_m_s": {"a": {"300 K": 240, "600 K": 240, "900 K": 250}, "c": {"300 K": 330, "600 K": 330, "900 K": 330}}, "undoped_carriers_of_each_sign_per_cm3": {"300 K": 3e+21, "600 K": 3.1e+21, "900 K": 3.1e+21}, "fermi_level_above_the_conduction_band_bottom_eV": {"300 K": [1.06, 1.06, 1.07, 1.14], "600 K": [1.06, 1.06, 1.07, 1.13], "900 K": [1.06, 1.06, 1.07, 1.13]}, "conductivity_mass_in_electron_masses": {"300 K": [0.59, 0.59, 0.59, 0.62], "600 K": [0.59, 0.59, 0.6, 0.63], "900 K": [0.6, 0.6, 0.61, 0.64]}, "seebeck_mass_in_electron_masses": {"300 K": [0.75, 0.75, 0.75, 0.77], "600 K": [0.76, 0.76, 0.76, 0.79], "900 K": [0.77, 0.77, 0.78, 0.81]}, "overlap_of_these_bands_eV": 1.95}, "structure": {"cell": {"a": 4.452, "c": 10.092}, "sites": [["La", "2a", 0, 0, 0], ["Ir", "2a", 0, 0, 0.3397], ["Ge", "2a", 0, 0, 0.5781], ["Ge", "4b", 0, 0.5, 0.2365]], "relaxed_in": "r²SCAN", "starting_structure": "a calculated one from the Materials Project"}, "ground_state": {"method": "r²SCAN", "program": "dft", "energy_above_hull_meV_per_atom": 0, "magnetic_order": "none"}, "notes_on_the_results": {"notes": ["The undoped crystal's own electrons and holes change the coefficient by 10 μV/K or more up to 10²¹ per cm³ at 300 K, up to 10²¹ at 600 K and up to 10²¹ at 900 K, and the second set's often at heavier doping and lower temperature too. Those values, of which some even have their sign reversed, hang on the overlap, and on giving electrons and holes the same relaxation time. HSE06 gives these bands no gap.", "The bands have an overlap of 1.95 eV, against an overlap of 1.93 eV without spin–orbit coupling. A narrow gap or an overlap can change much with the method, and these results with it. r²SCAN puts empty f bands too low and filled ones too high, so these results would be unreliable if the narrow f bands of La lay near a band edge, which this calculation doesn't tell.", "Within 0.3 eV of their bottom, the conduction bands have minima at a point near k = (0.25, 0, 0) (4 valleys, in one spin–orbit branch) and at a point near k = (0.23, 0, 0) (4 valleys, in one spin–orbit branch, 0.16 eV higher). Here k is in the reciprocal axes of the conventional cell. Valleys with a barrier of under 15 meV between them count as one. Where the coupling parts the spins, a valley that is named for a point may lie beside it.", "BoltzTraP2 interpolated the bands from 783 k-points that symmetry leaves distinct, and misses further points in and around the overlap by about 3 meV.", "If the real crystal has a gap, even HSE06 may leave it too narrow or closed, since the structure was relaxed without one, which can move the bonds that set it.", "The undoped values hang on the overlap, and the coefficient above all on the assumption that electrons and holes have the same relaxation time.", "No doping that was calculated gives the coefficient the carriers' own sign, so they have no power factor."]}, "run_times": {"this_property": ["r²SCAN+SOC single point with band energies, 4 runs (5 atoms, 512 k-points): from 14 s (bands at 48 k-points) to 31 s (bands at 263 k-points) on 16 vCPUs (AMD EPYC), summing to 1.7 min.", "BoltzTraP2, band interpolation and Boltzmann transport (5 atoms, 18 bands, 783 irreducible k-points): 41 s on 4 vCPUs (AMD EPYC).", "BoltzTraP2, band interpolation and search for valleys (5 atoms, 18 bands, 783 irreducible k-points): 29 s on 4 vCPUs (AMD EPYC).", "Together these used 32 vCPU-minutes."]}}